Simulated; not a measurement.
{"formula": "Mg2VNi3Bi3", "space_group": "Cc", "property": "refractive index and optical absorption", "method": {"name": "r²SCAN by independent particles, moved to HSE06's gap, without excitons, local fields, phonons or spin–orbit coupling", "program": "dft", "known_error": "We have no test on magnets, and in our tests on 54 other crystals with direct gaps over 1.2 eV, it missed the refractive index measured below the gap by 3% on average."}, "notes": ["In a magnet one shift for all transitions is crude, and those within an ion's own shell, which colour many such crystals, are missing. Its magnetic order, with its orbitals, has less symmetry than the given structure, and so adds to any difference between polarisations. Domains, or warmth, would average that part out. If p, d or f levels of Bi form a band edge, spin–orbit coupling mixes them, which can brighten a weak or forbidden transition, though not one that parity forbids.", "HSE06 can open a false gap in a magnetic chalcogenide, pnictide or intermetallic compound of V, Cr, Fe, Co or Ni that is really a metal, or make a real gap far too wide: in one of our tests three times the measured one.", "The onsets share the error of HSE06's gap. In our tests on 44 magnetic insulators of 3d metals, HSE06 missed the measured gap, mostly an edge of absorption, by 0.7 eV on average, and was usually too wide.", "The remaining notes are on the crystal's structure and ground state.", "Without spin–orbit coupling, the gap in r²SCAN of a compound of Pb, Bi or Po can be far wider than the real one, as it is in PbTe and Bi₂Te₃.", "r²SCAN can choose the wrong magnetic order, or give one to a crystal that really has none."], "caution": "The crystal's structure or ground state is in some doubt; see the notes after the results.", "values": {"refractive_index_at_long_wavelengths": 7.0, "electronic_permittivity": 49.0, "refractive_index_at_589_nm": 3.28, "refractive_index_at_589_nm_by_polarisation": {"at 11° from c": 3.06, "at 34° from b": 3.37, "at 34° from a": 3.41}, "birefringence_at_long_wavelengths": 0.07, "birefringence_at_589_nm": 0.348, "abbe_number": null, "onset_of_direct_absorption_at_1_per_μm_eV": 0.3, "onset_above_band_gap_eV": 0.14, "onset_of_direct_absorption_at_10_per_μm_eV": 0.49, "direct_absorption_at_589_nm_per_μm": 50, "efficiency_of_an_ideal_solar_cell_0.5_μm_thick_by_direct_absorption_percent": 0.8}, "structure": {"cell": {"a": 7.498, "b": 12.977, "c": 7.493, "beta": 109.42}, "sites": [["Mg", "4a", 0, 0.0832, 0], ["Mg", "4a", 0.0062, 0.2501, 0.5002], ["V", "4a", 0.0079, 0.4162, 0.0063], ["Ni", "4a", 0.3602, 0.4161, 0.1213], ["Ni", "4a", 0.3866, 0.2401, 0.6213], ["Ni", "4a", 0.3898, 0.0754, 0.1362], ["Bi", "4a", 0.2509, 0.0824, 0.7561], ["Bi", "4a", 0.2553, 0.4137, 0.7491], ["Bi", "4a", 0.2571, 0.2463, 0.2504]], "relaxed_in": "r²SCAN", "starting_structure": "a calculated one from the Open Quantum Materials Database"}, "ground_state": {"method": "r²SCAN", "program": "dft", "energy_above_hull_meV_per_atom": 66, "magnetic_order": "antiferromagnetic"}, "notes_on_the_results": {"notes": ["Every transition is moved up by 0.05 eV, which makes the least direct gap 0.26 eV, as in HSE06. The band gap in HSE06 is 0.16 eV, and without phonons nothing is absorbed between the two.", "The transition across r²SCAN's least direct gap is weak: its Kane energy 2|p|²/m is 0.01 eV, as a mean over polarisations. The first transition at that point whose mean Kane energy is 1 eV or more lies 2.17 eV higher.", "The polarisations' onsets lie close together: their spread, from where one reaches 1 per μm to where all do, is 0.06 eV.", "Up to 7 eV, the mean ε₂, smoothed by 0.1 eV, has peaks of 46 at 0.9 eV and 17 at 3.7 eV.", "Light of 589 nm lies above the direct gap, so the index there is the real part of a complex one, which we haven't tested and which can change fast with the wavelength. The mean index doesn't rise from 656 nm to 486, where it is 3.13 and 3.07, so it has no Abbe number.", "Sunlight (AM1.5G) offers 69.0 mA/cm² above the band gap of 0.16 eV, of which a film 500 nm thick on a mirror, with no reflection at its front, absorbs 68.6 by direct transitions. With only the radiative loss of a perfect absorber with that gap, a film's efficiency would be 0.8%.", "The remaining notes are on the crystal's structure and ground state.", "The ground state's band edges weren't searched for again with spin–orbit coupling, so its gap with that may be too wide."]}, "run_times": {"this_property": ["HSE06 single point with band energies, 2 runs (36 atoms, 12 k-points, spin-polarised): 4.5 min (bands at 7 k-points) and 4.5 min (bands at 9 k-points) on 32 vCPUs (AMD EPYC).", "HSE06 single point (36 atoms, 12 k-points, spin-polarised): 2.5 min on 32 vCPUs (AMD EPYC).", "r²SCAN single point with independent-particle optics (36 atoms, 75 k-points, 478 bands, k·p interpolation between the k-points, spin-polarised): 12 min on 16 vCPUs (AMD EPYC).", "r²SCAN single point with independent-particle optics (36 atoms, 75 k-points, 1 k-point for the optics, 123 empty bands, spin-polarised): 26 min on 16 vCPUs (AMD EPYC).", "Together these used 16 vCPU-hours."]}}